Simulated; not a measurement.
{"material": "amorphous Hf₂P₂O₉ on GaSb", "family": "amorphous insulators on silicon, germanium and other cubic channels", "design": {"channel": "GaSb", "host": "Hf", "guest": "P", "share": 0.5, "nitrogen": 0}, "what": "one cell of amorphous Hf₂P₂O₉", "formula": "Hf16O72P16", "method": "Quenched from the melt with the learned potential PET-MAD, which also gave the vibrations, and relaxed with its cell in r²SCAN (our DFT code). The gap with vibrations is from one snapshot, so its difference from the gap at rest is noisy. A gap is at Γ. It passes over one filled level for every 20 anions, and up to as many empty ones that are spread over fewer than ten atoms. The optical permittivity is from r²SCAN in VASP.", "check_against_measurements": {"summary": "This method failed its check, against internal photoemission from one group on 12 channels and photoemission from seven groups on silicon. Between channels, a change in the insulator's conduction edge over the channel's valence edge was 0.68 eV off (root mean square), where 0.5 was allowed and predicting no change gives 0.70. A change of insulator was 0.69 eV off for electrons, against 0.64, and 0.87 for holes, against 0.92. Without silica, both were about twice as far off as predicting no change. Against internal photoemission, the conduction edges of insulators other than silica lay 0.5 eV too low on silicon, on average, and 0.5 eV too high on germanium. Barriers for holes were 0.7 eV too high on average, and Al₂O₃'s and HfO₂'s on silicon 0.9 to 2.3 eV too high. Nine of the alloy channels weren't compared, SiGe among them. The channel's gap, which the barrier for electrons subtracts, is unchecked, as are the density, the permittivity and the bonds.", "properties": {}}, "caveats": ["By our own rule, a cell is partly crystallised if its cations' strongest Bragg peak is over half a perfect crystal's. Glassy ones have 0.15 to 0.4 of it, and some lie between.", "The hybrid's gaps of these glasses can miss those of real films by about 2 eV either way. Silica's is 9.9 eV against a measured 8.9 (Afanas'ev and Stesmans, 2000)."], "quench_ps": 13.8, "partly_crystallised": false, "density_g_cm3": 4.617, "optical_permittivity_zz": 2.612, "gap_ev": {"r2scan": 5.293, "hse06": 6.461, "dielectric_dependent_pbe0": 8.556, "dielectric_dependent_pbe0_with_vibrations": 8.347}, "cations": {"Hf": {"anions_around": 5.812, "median_bond_angstrom": 2.078}, "P": {"anions_around": 4.0, "median_bond_angstrom": 1.53}}, "largest_force_left_ev_angstrom": 0.053, "structure_from_learned_potential": {"lattice_angstrom": [[11.825, 0.0, 0.0], [0.0, 11.825, 0.0], [0.0, 0.0, 11.825]], "sites_fractional": [["O", 0.7006, 0.6053, 0.9169], ["O", 0.5226, 0.7469, 0.4678], ["O", 0.4906, 0.8067, 0.1491], ["O", 0.822, 0.0699, 0.9328], ["O", 0.8833, 0.7168, 0.9083], ["O", 0.1801, 0.0483, 0.2982], ["O", 0.5992, 0.8399, 0.649], ["O", 0.1096, 0.8275, 0.4941], ["P", 0.1917, 0.6417, 0.8354], ["O", 0.6752, 0.7407, 0.069], ["P", 0.3657, 0.2306, 0.7965], ["O", 0.7564, 0.3662, 0.4435], ["O", 0.9008, 0.0302, 0.2347], ["P", 0.1338, 0.4748, 0.3976], ["P", 0.8837, 0.0527, 0.8173], ["O", 0.7169, 0.0552, 0.4055], ["Hf", 0.2117, 0.8808, 0.3649], ["O", 0.9919, 0.1769, 0.4226], ["O", 0.5939, 0.3482, 0.5929], ["O", 0.0881, 0.7149, 0.8048], ["Hf", 0.6216, 0.2136, 0.7212], ["Hf", 0.3492, 0.0925, 0.3463], ["P", 0.5942, 0.8367, 0.5209], ["O", 0.6947, 0.1863, 0.1528], ["O", 0.295, 0.7352, 0.8301], ["O", 0.7813, 0.5592, 0.1126], ["Hf", 0.0199, 0.8249, 0.9169], ["O", 0.1775, 0.609, 0.961], ["O", 0.1752, 0.352, 0.3487], ["O", 0.9763, 0.8566, 0.0753], ["Hf", 0.9247, 0.3251, 0.4413], ["O", 0.8915, 0.7881, 0.257], ["O", 0.1696, 0.5551, 0.3048], ["O", 0.1556, 0.2192, 0.6282], ["O", 0.3524, 0.1353, 0.7077], ["O", 0.3173, 0.5113, 0.123], ["Hf", 0.4618, 0.4818, 0.192], ["O", 0.7387, 0.2869, 0.8367], ["O", 0.7736, 0.4613, 0.6366], ["Hf", 0.1579, 0.55, 0.1263], ["O", 0.6059, 0.1114, 0.58], ["O", 0.3146, 0.233, 0.2476], ["O", 0.3239, 0.2389, 0.451], ["P", 0.5687, 0.2106, 0.1261], ["P", 0.0104, 0.8948, 0.5425], ["Hf", 0.1481, 0.3784, 0.6806], ["Hf", 0.8854, 0.3555, 0.742], ["O", 0.0397, 0.6728, 0.1488], ["O", 0.2414, 0.9291, 0.7479], ["O", 0.6719, 0.8842, 0.2242], ["P", 0.9985, 0.7894, 0.1852], ["O", 0.4809, 0.2875, 0.775], ["P", 0.8126, 0.6269, 0.8474], ["P", 0.2784, 0.869, 0.8548], ["O", 0.5186, 0.1307, 0.3825], ["O", 0.1775, 0.4804, 0.5174], ["O", 0.7767, 0.2577, 0.6219], ["O", 0.2888, 0.7357, 0.3415], ["O", 0.0556, 0.4185, 0.1134], ["O", 0.9361, 0.8175, 0.6178], ["O", 0.53, 0.3198, 0.1798], ["O", 0.5817, 0.2229, 0.993], ["P", 0.9856, 0.3107, 0.1295], ["Hf", 0.76, 0.215, 0.9887], ["O", 0.9805, 0.3626, 0.5953], ["O", 0.5456, 0.9479, 0.4686], ["O", 0.9796, 0.9672, 0.8416], ["O", 0.1839, 0.8719, 0.9447], ["O", 0.5858, 0.0821, 0.8221], ["Hf", 0.2136, 0.0679, 0.6313], ["O", 0.5029, 0.61, 0.2814], ["O", 0.2118, 0.5469, 0.7551], ["O", 0.5686, 0.5503, 0.067], ["O", 0.0542, 0.9942, 0.6103], ["O", 0.388, 0.9166, 0.9035], ["O", 0.0049, 0.465, 0.3915], ["O", 0.6054, 0.9346, 0.0247], ["P", 0.6085, 0.8457, 0.117], ["O", 0.4874, 0.1095, 0.1327], ["O", 0.9327, 0.935, 0.4466], ["Hf", 0.7759, 0.835, 0.6655], ["O", 0.8703, 0.5167, 0.8266], ["P", 0.6022, 0.0731, 0.4591], ["O", 0.2752, 0.3206, 0.7891], ["O", 0.3682, 0.1682, 0.9119], ["O", 0.8007, 0.9847, 0.7393], ["O", 0.3797, 0.4174, 0.3377], ["O", 0.3747, 0.9294, 0.3077], ["P", 0.3055, 0.3149, 0.3486], ["Hf", 0.8116, 0.9295, 0.3236], ["P", 0.7174, 0.3675, 0.5683], ["Hf", 0.0312, 0.1236, 0.2723], ["O", 0.0389, 0.371, 0.801], ["Hf", 0.4906, 0.0523, 0.9509], ["O", 0.7236, 0.8318, 0.4903], ["O", 0.0933, 0.8501, 0.248], ["O", 0.9371, 0.2969, 0.2501], ["O", 0.8898, 0.3096, 0.0412], ["O", 0.2767, 0.0102, 0.4872], ["Hf", 0.4445, 0.7613, 0.3108], ["O", 0.7681, 0.6873, 0.7399], ["P", 0.6838, 0.6049, 0.0527], ["O", 0.9225, 0.1634, 0.7709], ["O", 0.0604, 0.205, 0.1189]]}, "structure_after_r2scan": {"lattice_angstrom": [[12.343, -0.161, 0.049], [-0.161, 11.508, 0.322], [0.049, 0.322, 11.413]], "sites_fractional": [["O", 0.7241, 0.5795, 0.9539], ["O", 0.5647, 0.7062, 0.4601], ["O", 0.5618, 0.835, 0.2228], ["O", 0.8044, 0.063, 0.9523], ["O", 0.905, 0.6887, 0.9558], ["O", 0.1778, 0.0269, 0.3045], ["O", 0.6177, 0.7995, 0.6546], ["O", 0.0983, 0.8242, 0.5171], ["P", 0.1717, 0.6665, 0.8234], ["O", 0.6302, 0.744, 0.0371], ["P", 0.3773, 0.2522, 0.7772], ["O", 0.7756, 0.4026, 0.44], ["O", 0.897, 0.0352, 0.225], ["P", 0.1565, 0.4845, 0.3911], ["P", 0.864, 0.0465, 0.8347], ["O", 0.7009, 0.0298, 0.3775], ["Hf", 0.2227, 0.8511, 0.3979], ["O", 0.9882, 0.2022, 0.4112], ["O", 0.6115, 0.36, 0.5782], ["O", 0.0731, 0.7372, 0.787], ["Hf", 0.622, 0.2156, 0.7066], ["Hf", 0.3466, 0.0673, 0.3097], ["P", 0.6168, 0.8045, 0.5213], ["O", 0.6664, 0.1808, 0.1658], ["O", 0.2746, 0.7557, 0.8097], ["O", 0.7195, 0.5963, 0.1787], ["Hf", 0.023, 0.819, 0.9358], ["O", 0.153, 0.6496, 0.9606], ["O", 0.1779, 0.3515, 0.3524], ["O", 0.0121, 0.8481, 0.1045], ["Hf", 0.9324, 0.3558, 0.4269], ["O", 0.9123, 0.7754, 0.2865], ["O", 0.204, 0.5588, 0.2878], ["O", 0.1639, 0.2394, 0.6153], ["O", 0.3673, 0.1666, 0.6776], ["O", 0.2971, 0.4845, 0.0853], ["Hf", 0.4312, 0.4759, 0.1692], ["O", 0.7302, 0.2736, 0.8366], ["O", 0.7819, 0.4689, 0.6486], ["Hf", 0.1511, 0.5422, 0.1123], ["O", 0.6143, 0.1024, 0.5615], ["O", 0.2961, 0.2288, 0.2301], ["O", 0.3099, 0.2058, 0.4386], ["P", 0.5485, 0.2044, 0.1291], ["P", 0.0189, 0.9192, 0.5396], ["Hf", 0.1478, 0.3891, 0.681], ["Hf", 0.8934, 0.3495, 0.7458], ["O", 0.026, 0.6408, 0.1675], ["O", 0.2509, 0.9629, 0.7288], ["O", 0.7457, 0.881, 0.1546], ["P", 0.0148, 0.7614, 0.2138], ["O", 0.4937, 0.3034, 0.7658], ["P", 0.8318, 0.6126, 0.8833], ["P", 0.2686, 0.8911, 0.8402], ["O", 0.5052, 0.0976, 0.3742], ["O", 0.1968, 0.4917, 0.514], ["O", 0.7811, 0.2627, 0.6164], ["O", 0.3206, 0.7293, 0.4399], ["O", 0.0481, 0.4167, 0.0812], ["O", 0.9297, 0.8669, 0.6235], ["O", 0.5108, 0.3178, 0.1711], ["O", 0.5693, 0.2111, 0.9919], ["P", 0.968, 0.3214, 0.1331], ["Hf", 0.7448, 0.2099, 0.9997], ["O", 0.9825, 0.3807, 0.5939], ["O", 0.5504, 0.9136, 0.475], ["O", 0.9465, 0.9501, 0.8611], ["O", 0.1737, 0.8972, 0.9262], ["O", 0.5669, 0.0786, 0.8059], ["Hf", 0.2396, 0.0968, 0.5957], ["O", 0.4355, 0.6241, 0.2401], ["O", 0.1913, 0.5607, 0.76], ["O", 0.5536, 0.5394, 0.0563], ["O", 0.0783, 0.0237, 0.5844], ["O", 0.3748, 0.9196, 0.9005], ["O", 0.0338, 0.4907, 0.383], ["O", 0.5891, 0.9483, 0.0281], ["P", 0.6311, 0.8556, 0.114], ["O", 0.462, 0.1044, 0.143], ["O", 0.9581, 0.9579, 0.4249], ["Hf", 0.7813, 0.8361, 0.6797], ["O", 0.8787, 0.5017, 0.8482], ["P", 0.597, 0.0484, 0.4459], ["O", 0.2932, 0.3459, 0.7686], ["O", 0.3663, 0.1764, 0.8938], ["O", 0.7792, 0.9885, 0.7533], ["O", 0.3758, 0.3999, 0.3331], ["O", 0.3556, 0.8965, 0.2776], ["P", 0.2949, 0.2993, 0.3394], ["Hf", 0.8175, 0.9177, 0.3101], ["P", 0.7325, 0.3831, 0.5661], ["Hf", 0.0305, 0.0962, 0.2965], ["O", 0.0416, 0.3582, 0.8054], ["Hf", 0.4775, 0.0542, 0.9412], ["O", 0.7407, 0.8267, 0.4928], ["O", 0.1173, 0.7901, 0.28], ["O", 0.9121, 0.3595, 0.2419], ["O", 0.88, 0.2968, 0.0404], ["O", 0.3018, 0.9879, 0.476], ["Hf", 0.4462, 0.7534, 0.3348], ["O", 0.7968, 0.6944, 0.7782], ["P", 0.6584, 0.6098, 0.0703], ["O", 0.9132, 0.158, 0.7831], ["O", 0.0366, 0.2142, 0.1578]]}, "run_times": ["r²SCAN and HSE06 on the channel's crystal in our DFT code (8 atoms): 64 s on 16 vCPUs (AMD EPYC).", "melt, quench and vibrations of the glass with PET-MAD, 6 runs (104 atoms): 1,494 to 1,848 s each on 4 vCPUs (AMD EPYC).", "r²SCAN relaxation of the glass in our DFT code, 6 runs (104 atoms): 165 to 645 s each on 16 vCPUs (AMD EPYC, Intel Xeon).", "levels of the glass in our DFT code, once with HSE06 and twice with dielectric-dependent PBE0, 6 runs (104 atoms): 415 to 674 s each on 16 vCPUs (AMD EPYC, Intel Xeon).", "melt and quench of the insulator on the channel with PET-MAD, 10 runs (256 atoms): 584 to 1,584 s each on 16 vCPUs (AMD EPYC, Intel Xeon).", "r²SCAN relaxation of the stack in our DFT code, 10 runs (256 atoms): 396 to 1,062 s each on 16 vCPUs (AMD EPYC, Intel Xeon)."]}